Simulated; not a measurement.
{"formula": "TeSe2", "space_group": "R-3m", "property": "band gap under pressure", "method": {"name": "r²SCAN+rVV10, from cells of slightly less and more volume with the shape and atoms relaxed, at 0 K", "program": "dft", "known_error": "In our tests of r²SCAN on nine mostly stiff crystals without moments, the gap's dE/d ln V was on average 1.0 eV from the measured one and its dE/dP 7 meV per GPa, though a soft crystal's error per GPa can be many times that."}, "notes": ["Its molecules, chains or layers are only weakly bound to one another, so the modulus, and any slope per GPa, is rough.", "The remaining notes are on the crystal's structure and ground state.", "The ground state's two gaps alone don't show whether spin–orbit coupling has inverted the bands.", "With spin–orbit coupling a gap in r²SCAN+rVV10 is usually too narrow, unless the bands are inverted, so it needn't be nearer the real one than the gap without."], "caution": "Some of these results are doubtful; see the notes after them.", "values": {"gap_slope_with_pressure_meV_per_GPa": -143, "gap_slope_with_log_volume_eV": 3.8, "least_direct_gap_slope_with_log_volume_eV": 3.8, "hydrostatic_bulk_modulus_GPa": 26.5}, "structure": {"cell": {"a": 3.937, "c": 37.108}, "sites": [["Te", "3a", 0, 0, 0], ["Te", "3b", 0, 0, 0.5], ["Se", "6c", 0, 0, 0.1217], ["Se", "6c", 0, 0, 0.2884]], "relaxed_in": "r²SCAN+rVV10", "starting_structure": "a calculated one from the Alexandria database"}, "ground_state": {"method": "r²SCAN+rVV10", "program": "dft", "energy_above_hull_meV_per_atom": 14, "band_gap_eV": 0.19, "band_gap_with_spin_orbit_eV": 0.05, "magnetic_order": "none"}, "notes_on_the_results": {"notes": ["With 1% less and more volume (steps of 0.01 in ln V), and the shape and atoms relaxed, the pressure changes by +0.28 and −0.25 GPa, which is a bulk modulus of 26.5 GPa. Each 1% of volume changes a by 0.16% and c by 0.69%.", "The r²SCAN+rVV10 gap changes by −38 meV when squeezed and by +38 meV when stretched, so dE/d ln V is 3.80 eV and dE/dP is −143.5 meV per GPa.", "The gap stays direct, so the least direct gap has nearly the same slope.", "Spin–orbit coupling more than halves the gap in r²SCAN+rVV10, so these values, which leave it out, may be far off.", "The remaining notes are on the crystal's structure and ground state.", "The crystal's relaxation began in space group C2/m with 6 atoms in the primitive cell, and ended within 0.03 Å of the higher symmetry of space group R-3m.", "The crystal lies 14 meV per atom above another structure of this formula, one from the Materials Project in space group C2, whose strongest bonds, judged by their lengths, form chains.", "In r²SCAN+rVV10, a gap as narrow as this crystal's is often half the real one, or less."]}, "run_times": {"this_property": ["r²SCAN+rVV10 relaxation in a fixed cell, 7 runs (6 atoms, 240 k-points): from 7 s (1 step) to 24 s (3 steps) on 16 vCPUs (AMD EPYC), summing to 89 s.", "r²SCAN+rVV10 single point with band energies, 3 runs (6 atoms, 128 k-points): from 9 s (bands at 214 k-points) to 11 s (bands at 219 k-points) on 16 vCPUs (AMD EPYC), summing to 31 s.", "Together these used 32 vCPU-minutes."]}}